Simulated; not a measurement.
{"formula": "Hf2SbSe6", "space_group": "C2/m", "property": "plasma frequency and Fermi velocity", "method": {"name": "r²SCAN+rVV10", "program": "The DFT code and BoltzTraP2 26.3.1", "known_error": "In our tests on 28 metals, its plasma frequencies missed the measured ones by 13% in the median and were mostly too high, most of all in the magnets Fe and FeSn, at 1.7 and 2.6 times the measured."}, "notes": ["BoltzTraP2 interpolated the bands from 685 irreducible k-points. The sums over the Fermi surface are at 300 K, without spin–orbit coupling. The plasma frequency is Drude's, unscreened. All electrons are taken to have one mean free path λ, which isn't calculated. Correlations that make electrons heavier are left out."], "values": {"plasma_frequency_eV": 1.67, "rms_fermi_velocity_1e5_m_per_s": 3.6, "resistivity_times_mean_free_path_1e-16_ohm_m2": 67.7, "lowest_plasma_frequency_eV": 0.77, "highest_plasma_frequency_eV": 1.98, "resistivity_times_mean_free_path_along_best_axis_1e-16_ohm_m2": 48.1, "resistivity_times_mean_free_path_along_worst_axis_1e-16_ohm_m2": 255}, "structure": {"cell": {"a": 17.075, "b": 3.746, "c": 7.623, "beta": 103.47}, "sites": [["Hf", "4i", 0.3295, 0, 0.6609], ["Sb", "2a", 0, 0, 0], ["Se", "4i", 0.1668, 0, 0.0894], ["Se", "4i", 0.1698, 0, 0.5902], ["Se", "4i", 0.4926, 0, 0.7327]], "relaxed_in": "r²SCAN+rVV10", "starting_structure": "a calculated one from the Alexandria database"}, "ground_state": {"method": "r²SCAN+rVV10", "program": "dft", "energy_above_hull_meV_per_atom": 42, "magnetic_order": "none"}, "notes_on_the_results": {"notes": ["The plasma frequency is 1.98 eV along b, 1.95 at 27° from [101] and 0.77 at 16° from [10−1], with a root mean square of 1.67. On their own k-mesh, these sums have 0.22 states per eV and atom at the Fermi level.", "The resistivity times λ is 48.1 × 10⁻¹⁶ Ω m² along b, 51.0 at 26° from [101] and 255 at 17° from [10−1], with a harmonic mean of 67.7."]}, "run_times": {"this_property": ["r²SCAN+rVV10 single point with band energies, 5 runs (9 atoms, 225 k-points): from 14 s (bands at 112 k-points) to 28 s (bands at 685 k-points) on 16 vCPUs (AMD EPYC), summing to 1.7 min.", "BoltzTraP2, band interpolation and Boltzmann transport, 3 runs (9 atoms, 4 bands): from 2 s (112 irreducible k-points) to 3 s (685 irreducible k-points) on 4 vCPUs (AMD EPYC), summing to 7 s.", "Together these used 27 vCPU-minutes."]}}